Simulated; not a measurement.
{"formula": "Y2SiCl2", "space_group": "R-3m", "property": "relaxed structure and formation energy", "method": {"name": "r²SCAN+rVV10", "program": "dft", "known_error": "On layered crystals in our tests, it missed measured formation enthalpies by 0.08 eV per atom and volumes by 1.9% on average. Its competing phases and elements may have used any of our builds. Put on one zero, their energies agreed within 0.13 meV per atom in nine of ten, but about one magnetic run in fifty ended in another state."}, "notes": ["A learned potential took the relaxation's first steps, and DFT finished it. No distortion of lower symmetry was looked for, except any that an order of spins or orbitals brings, so the crystal may be unstable against one.", "The hull is built from a list of measured and predicted phases of these elements, in the same method. Most of those were relaxed by a learned potential and then loosely by DFT, which in a few left the potential's cell as it was.", "In our tests the cohesive energies of 22 transition metals missed by 0.4 eV per atom on average, and a compound carries its elements' errors in proportion."], "caution": "Some of these results are doubtful; see the notes after them.", "structure": {"cell": {"a": 4.041, "c": 27.724}, "sites": [["Y", "6c", 0, 0, 0.3917], ["Si", "3a", 0, 0, 0], ["Cl", "6c", 0, 0, 0.2185]], "relaxed_in": "r²SCAN+rVV10", "before_relaxation": {"source": "a calculated one, made by putting other elements into a structure from the Materials Project or the Crystallography Open Database and relaxing it with the learned potential PET-OMat", "space_group": "R-3m", "cell": {"a": 4.059, "c": 29.335}, "sites": [["Y", "6c", 0, 0, 0.3884], ["Si", "3a", 0, 0, 0], ["Cl", "6c", 0, 0, 0.2247]]}}, "values": {"formation_energy_eV_per_atom": -1.865, "energy_above_hull_meV_per_atom": 0, "cohesive_energy_eV_per_atom": 5.09, "band_gap_eV": 0.11, "gap_is_direct": false, "least_direct_gap_eV": 0.59, "density_g_per_cm3": 3.52, "volume_Å3_per_atom": 26.13, "magnetic_order": "none", "dimensions_of_bonding": 2, "is_polar": false, "nearest_neighbours_Å": {"Y–Cl": 2.81, "Y–Si": 2.84}, "neighbours": {"Y": "3 Cl at 2.81 Å and 3 Si at 2.84 Å", "Si": "6 Y at 2.84 Å [octahedron]", "Cl": "3 Y at 2.81 Å"}, "shortest_distances_of_other_pairs_Å": {"Y–Y": 3.99}, "lowest_mixture_of_other_formulas": [{"formula": "Y4SiCl6", "space_group": "Pbam", "share_of_atoms": 0.733, "formation_energy_eV_per_atom": -2.186, "structure_is_by_analogy": true}, {"formula": "YSi", "space_group": "Cmcm", "share_of_atoms": 0.267, "formation_energy_eV_per_atom": -0.925, "structure_is_from": "the Materials Project"}], "energy_above_that_mixture_meV_per_atom": -16}, "notes_on_the_results": {"notes": ["With a gap as narrow as this crystal's, r²SCAN+rVV10 can put the wrong valley lowest, as it does in Ge.", "Through its 3 Cl, Y shares corners with 6 Y (Y–Cl–Y 92°). That count leaves out Si.", "The strongest bonds, judged by their lengths, form layers, and the shortest contact between those is Cl–Cl at 3.70 Å.", "The formation energy is relative to hcp Y (ferromagnetic in r²SCAN+rVV10, unlike the real metal; the moments lower that metal by about 40 meV per Y atom), diamond Si and Cl₂ molecules.", "Another structure of this formula, one from Alexandria in space group P-3m1, lies 2 meV per atom below the crystal, which counts as a tie, and has nearly the same volume.", "No moments survive from a start with parallel spins.", "The band gap is indirect, from Γ to the zone-boundary point k = (0, 0.5, 1). The least direct gap lies at the zone-boundary point k = (0, 0.5, 1). Here k is in the reciprocal axes of the conventional cell.", "In r²SCAN+rVV10, a gap as narrow as this crystal's is often half the real one, or less."]}, "run_times": {"relaxation_and_ground_state": ["r²SCAN+rVV10 single point, 4 runs (5 atoms): from 4 s (100 k-points, spin-polarised, light settings) to 9 s (100 k-points, spin-polarised) on 4 vCPUs (Intel Xeon), summing to 27 s.", "r²SCAN+rVV10 relaxation, 3 runs (5 atoms): from 12 s (196 k-points, 5 steps) to 14 s (392 k-points, 5 steps) on 4 vCPUs (Intel Xeon), summing to 40 s.", "r²SCAN+rVV10 single point with band energies, 2 runs (5 atoms, 242 k-points): 8 s (bands at 21 k-points) and 11 s (bands at 104 k-points) on 4 vCPUs (Intel Xeon).", "Together these used 5.7 vCPU-minutes."]}}